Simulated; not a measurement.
{"formula": "CuPd2Te2", "space_group": "Ibam", "property": "orbital make-up of the electronic states", "method": {"name": "r²SCAN, with Löwdin's projections of the states", "program": "our DFT code", "known_error": "In our tests on 61 crystals, our DFT code and VASP agreed within 0.05 eV on a centre and 1 point on a share nine times in ten, but another choice of orbitals often changes a share by 10 to 60% of itself, and typically moves a centre by 0.1 eV, or by 0.3 for an early metal's d and 0.7 for a metal's p."}, "notes": ["Our DFT code projects the states on free atoms' orbitals, made orthogonal by Löwdin's method, and our own script averages over energy, so counts and shares are approximate.", "A shell's centre is the mean energy of the middle 80% of its filled states, over all its element's atoms, and its marks are the means around their 10% and 90% points. Its count includes its share of the bonds, so a formally empty shell has one too.", "Energies are from the Fermi level, and states are counted down to −12 eV, or −17 for Te 5s and Te 5p. A shell may have gaps between its marks, so its centre is a mean and needn't be a level. Weight in a distant band can pull a mark far out, and the centre too.", "Densities of states are of both spins, and are converged to about 5%, except beside narrow peaks and in dips. Those at the Fermi level are averaged over about 0.1 eV, so beside a steep edge they take in its tail.", "The rest of the states lies in shells that aren't named, such as most elements' outer s, or in no orbital, as between the atoms. Most metals' empty p shells aren't projected on, so their neighbours' counts and shares take in part of that weight.", "These states are calculated without spin–orbit coupling, which would split Te 5p."], "structure": {"cell": {"a": 6.406, "b": 11.061, "c": 5.526}, "sites": [["Cu", "4a", 0, 0, 0.25], ["Pd", "8j", 0.1777, 0.3893, 0], ["Te", "8j", 0.2408, 0.6417, 0]], "relaxed_in": "r²SCAN", "starting_structure": "a calculated one from the Alexandria database"}, "values": {"filled_shells": {"Cu 3d": {"electrons_per_atom": 9.7, "centre_eV": -3.23, "lower_mark_eV": -4.6, "upper_mark_eV": -2.1}, "Pd 4d": {"electrons_per_atom": 9.3, "centre_eV": -2.94, "lower_mark_eV": -4.9, "upper_mark_eV": -1.4}, "Te 5s": {"electrons_per_atom": 1.8, "centre_eV": -12.08, "lower_mark_eV": -13.0, "upper_mark_eV": -5.5}, "Te 5p": {"electrons_per_atom": 4.2, "centre_eV": -4.11, "lower_mark_eV": -6.3, "upper_mark_eV": -0.7}}, "states_at_the_fermi_level_per_eV_per_atom": 0.56, "mean_states_per_eV_per_atom_in_ranges_from_the_fermi_level": {"−1.5 to 0 eV": 0.57, "−0.3 to 0 eV": 0.5, "0 to 0.3 eV": 0.55, "0 to 1.5 eV": 0.38}, "shares_at_the_fermi_level_percent": {"Te 5p": 51, "Pd 4d": 34, "Cu 3d": 6, "Te 5s": 2, "the rest": 7}, "states_at_the_fermi_level_per_eV_per_atom_of_its_element": {"Cu 3d": 0.17, "Pd 4d": 0.48, "Te 5s": 0.032, "Te 5p": 0.71}}, "ground_state": {"method": "r²SCAN", "program": "our DFT code", "energy_above_hull_meV_per_atom": 87, "magnetic_order": "none"}, "notes_on_the_results": {"notes": ["Within 1.5 eV of the Fermi level the density of states, per eV and atom and averaged over about 0.1 eV, is highest (0.73) at the lower end of that range. Within 1.5 eV of the Fermi level it is lowest (0.16) at the upper end of that range.", "The remaining notes are on the crystal's structure and ground state.", "The crystal's relaxation began in space group C2/c with 10 atoms in the primitive cell, and ended within 0.03 Å of the higher symmetry of space group Ibam."]}, "run_times": {"this_property": ["Our DFT code, r²SCAN single point with density of states (10 atoms, 7×7×7 k-mesh, 1,872-point k-mesh for the density of states): 91 s on 16 vCPUs (Intel Xeon)."]}}